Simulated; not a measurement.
{"formula": "Ca3Ni2", "space_group": "Cmmm", "property": "magnetic moments under pressure", "method": {"name": "r²SCAN, from cells of slightly less and more volume with the shape and atoms relaxed, at 0 K", "program": "dft", "known_error": "In our tests of r²SCAN on three strongly magnetic metals, the net moment's fall with pressure was within 12% of the measured one in two of them, but three times too small in YFe₂, and in 29 crystals whose d ln m/d ln V was 1 or more, another meta-GGA found no magnetic order in half, and typically differed by a factor of two in the rest."}, "caution": "The crystal's structure or ground state is in some doubt; see the notes after the results.", "structure": {"cell": {"a": 4.026, "b": 15.036, "c": 4.217}, "sites": [["Ca", "2a", 0, 0, 0], ["Ca", "4j", 0, 0.3446, 0.5], ["Ni", "4i", 0, 0.2136, 0]], "relaxed_in": "r²SCAN", "starting_structure": "a calculated one from the Alexandria database"}, "values": {"log_moment_slope_with_log_volume": 6.24, "hydrostatic_bulk_modulus_GPa": 33.0}, "ground_state": {"method": "r²SCAN", "program": "dft", "energy_above_hull_meV_per_atom": 54, "magnetic_order": "antiferromagnetic", "kind_of_order_is_decided_in_this_method": false}, "notes_on_the_results": {"notes": ["With 2% less and more volume (steps of 0.02 in ln V), and the shape and atoms relaxed, in the same magnetic order, the pressure changes by +0.69 and −0.63 GPa, which is a bulk modulus of 33.0 GPa. Each 1% of volume changes a by 0.26%, b by 0.48% and c by 0.25%.", "The integral of the spin density's size, which is 0.13 μB per atom, changes by −12.61% when squeezed and by +12.35% when stretched, so d ln m/d ln V is 6.24.", "The remaining notes are on the crystal's structure and ground state.", "The crystal lies 54 meV per atom above another structure of this formula, one from our own calculations in space group C2/m.", "The magnetic order is undecided, since the lowest states are too close to rank with confidence. Only some starts reach its moments, and DFT often gives such a metal moments that the real one lacks, so this one's may not be real."]}, "run_times": {"this_property": ["r²SCAN relaxation in a fixed cell, 8 runs (10 atoms, 384 k-points, spin-polarised): from 24 s (2 steps) to 47 s (4 steps) on 16 vCPUs (AMD EPYC), summing to 4.2 min."]}}